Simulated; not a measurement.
{"formula": "CsDyZnTe3", "space_group": "Cmcm", "property": "relaxed structure and ground state", "method": {"name": "LDA", "program": "our DFT code", "in_general": "The crystal is relaxed with density functional theory in our DFT code, a plane-wave PAW code, using LDA, the local density approximation, with spin. DFT starts from a learned potential's guess (PET-MAD or PET-OMat) where that lies near the starting structure, and from the starting structure too where the guess goes far. A few collinear magnetic orders are tried wherever a moment survives, and the relaxation keeps the starting symmetry unless such an order lowers it. All this is at 0 K, for perfectly ordered crystals, without zero-point energy, spin–orbit coupling, a Hubbard U or long-range dispersion forces.", "caveats": ["Holding 4f in the core can leave false steps in formation energy against La and Lu, which keep it in the valence. We haven't measured them in LDA. A frozen 4f shell overstates the lanthanides' contraction. In our r²SCAN tests against measured cells, insulators' volumes were typically 2% too large with Pr or Nd and 1 to 2% too small with Dy to Tm, against 0.5% too large with Y, La or Lu.", "Spin–orbit coupling, which is left out, may narrow this gap. In our tests on 257 tellurides, pooled over methods from PBE and r²SCAN to hybrids and G₀W₀, it took 0.2 eV off the gap in the median, and up to 0.6.", "Its PAW files were made for PBE, and in tests two programs' LDA formation energies typically differed by 0.01 eV per atom, and by 0.02 in oxides.", "Our PAW files hold the 4f electrons of Dy in the core, as those of a trivalent ion, so its 4f moments and levels are left out unless a method treats that shell by name."]}, "notes": ["Dy is calculated as trivalent, with its 4f electrons held in the core, so their moment and levels are left out. Its PAW file is pslibrary's, regenerated by Quantum ESPRESSO 7.5's atomic code with an added f projector that was set by agreement with VASP.", "Holding 4f in the core can leave false steps in formation energy against La and Lu, which keep it in the valence. We haven't measured them in LDA. A frozen 4f shell overstates the lanthanides' contraction. In our r²SCAN tests against measured cells, insulators' volumes were typically 2% too large with Pr or Nd and 1 to 2% too small with Dy to Tm, against 0.5% too large with Y, La or Lu."], "structure": {"cell": {"a": 4.288, "b": 16.352, "c": 11.348}, "sites": [["Cs", "4c", 0, 0.2543, 0.25], ["Dy", "4a", 0, 0, 0], ["Zn", "4c", 0, 0.5382, 0.25], ["Te", "4c", 0, 0.9388, 0.25], ["Te", "8f", 0, 0.3757, 0.5571]], "relaxed_in": "LDA", "starting_structure": "a measured one from the Crystallography Open Database", "before_relaxation": {"space_group": "Cmcm", "cell": {"a": 4.384, "b": 16.709, "c": 11.619}, "sites": [["Cs", "4c", 0, 0.2558, 0.25], ["Dy", "4a", 0, 0, 0], ["Zn", "4c", 0, 0.5395, 0.25], ["Te", "4c", 0, 0.9411, 0.25], ["Te", "8f", 0, 0.3773, 0.5566]]}}, "values": {"volume_Å3_per_atom": 33.15, "density_g_per_cm3": 6.21, "formation_energy_eV_per_atom": -1.089, "band_gap_eV": 1.11, "least_direct_gap_eV": 1.14, "magnetic_order_without_4f_moments": "none"}, "measured": ["Measured at 153 K: a = 4.384 Å, b = 16.709 Å and c = 11.619 Å (Yao et al., Inorganic Chemistry, 2004; COD 4312033). The relaxed volume is 6.5% smaller. In the measured cell, the relaxed fractional coordinates put every atom within 0.04 Å of its measured place."], "notes_on_the_results": {"notes": ["Relaxed CsDyZnTe₃: space group Cmcm, 12 atoms in the primitive cell, 33.15 Å³ per atom, 6.21 g/cm³", "Neighbours: Cs has 8 Te (2 at 3.70, 4 at 3.73 and 2 at 4.01 Å). Dy has 6 Te (2 at 3.01 and 4 at 3.02 Å) [DyTe₆ octahedron]. Zn has 4 Te (2 at 2.60 and 2 at 2.69 Å) [ZnTe₄ tetrahedron, angles 106 to 115°]. Te1 has 2 Zn at 2.69 Å (106° apart), 2 Dy at 3.01 Å and 2 Cs at 3.70 Å. Te2 has 1 Zn at 2.60 Å, 2 Dy at 3.02 Å and 3 Cs (2 at 3.73 and 1 at 4.01 Å). The shortest Dy–Zn distance is 3.61 Å.", "Formation energy: −1.089 eV per atom, from bcc Cs (space group Im-3m), hcp Dy (space group P6_3/mmc), hcp Zn (space group P6_3/mmc) and trigonal Te (space group P3_121).", "Magnetism: no moments survive from a start with parallel spins. Dy's 4f moment is left out, since its 4f electrons are held in the core.", "Band gap (LDA): 1.11 eV, indirect, from Γ to the zone-boundary point k = (0, 1, 0). The least direct gap is 1.14 eV, at Γ. Spin–orbit coupling, which is left out, may narrow this gap. In our tests on 257 tellurides, pooled over methods from PBE and r²SCAN to hybrids and G₀W₀, it took 0.2 eV off the gap in the median, and up to 0.6. Here k is in the reciprocal axes of the conventional cell."]}, "run_times": {"this_calculation": ["Our DFT code, LDA single point, 2 runs (12 atoms): 32 s (120 k-points) and 42 s (24 k-points, spin-polarised) on 4 vCPUs (Intel Xeon).", "Our DFT code, LDA relaxation (12 atoms, 24 k-points, 10 steps): 2.6 min on 4 vCPUs (Intel Xeon).", "Our DFT code, LDA single point with band energies, 2 runs (12 atoms, 24 k-points): 16 s (bands at 8 k-points) and 38 s (bands at 49 k-points) on 4 vCPUs (Intel Xeon).", "Together these used 19 vCPU-minutes."]}}